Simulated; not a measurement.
{"formula": "C3H5LiO2", "space_group": "P2_1/c", "property": "dielectric response", "method": {"name": "r²SCAN perturbation theory for the field, and r²SCAN+rVV10 finite displacements for the vibrations, at 0 K", "program": "dft"}, "notes": ["Harmonic stretches of bonds to H lie several per cent above the real ones.", "Any group that turns in the real crystal, and would add to the static permittivity, is held here in one orientation.", "The indices and the reflectance, at normal incidence, hold well below the gap and above the vibrations, and the polarisability is by Clausius and Mossotti's relation. A single permittivity is a mean over directions, and the single index and the reflectance follow from the mean electronic permittivity. The principal indices are listed lowest first, and the birefringence is their spread.", "Tensors have x along a and y in the plane of a and b, and a Born tensor is that of the atom at its site's listed position, with a row for each direction of the field. An element's sites are numbered in the structure's order.", "The listed frequencies are harmonic, at Γ and transverse, with each degenerate set given once. Stability away from Γ wasn't calculated.", "The remaining notes are on the crystal's structure and ground state.", "The gap in r²SCAN+rVV10 is typically 20 to 30% too narrow, by our tests."], "caution": "Some of these results are doubtful; see the notes after them.", "values": {"static_permittivity": 3.21, "electronic_permittivity": 2.27, "ionic_permittivity": 0.93, "refractive_index": 1.51, "principal_refractive_indices": [1.454, 1.531, 1.537], "birefringence": 0.083, "reflectance_below_the_gap": 0.041, "electronic_polarisability_Å3_per_formula_unit": 6.93, "static_permittivity_tensor": [[2.87, 0, -0.07], [0, 3.42, 0], [-0.07, 0, 3.33]], "electronic_permittivity_tensor": [[2.24, 0, 0.12], [0, 2.34, 0], [0.12, 0, 2.24]], "born_charges_e": [{"site": "Li", "mean": 1.07, "tensor": [[0.98, 0.05, 0.01], [-0.16, 1.15, -0.01], [-0.01, 0.14, 1.08]]}, {"site": "H1", "mean": 0.06, "tensor": [[-0.01, 0.06, 0.01], [0.04, 0.12, -0.03], [-0.02, 0.02, 0.08]]}, {"site": "H2", "mean": 0.0, "tensor": [[0.03, -0.01, 0.03], [-0.07, -0.04, 0.1], [0.08, 0.12, 0.01]]}, {"site": "H3", "mean": 0.0, "tensor": [[0.01, -0.04, 0.03], [-0.09, 0.01, 0.14], [-0.01, 0.12, -0.01]]}, {"site": "H4", "mean": -0.02, "tensor": [[-0.01, 0.14, 0.12], [0.11, -0.01, -0.09], [0.05, -0.05, -0.05]]}, {"site": "H5", "mean": -0.01, "tensor": [[-0.06, 0.07, -0.14], [0.02, 0.03, 0.05], [-0.13, 0.06, -0.01]]}, {"site": "C1", "mean": 1.62, "tensor": [[1.11, -0.28, 0.74], [-0.19, 2.26, 0.59], [0.77, 0.61, 1.5]]}, {"site": "C2", "mean": -0.08, "tensor": [[-0.03, -0.24, -0.2], [-0.13, -0.09, -0.19], [-0.11, -0.23, -0.12]]}, {"site": "C3", "mean": 0.07, "tensor": [[0.06, 0, -0.01], [-0.01, 0.04, -0.07], [-0.05, -0.02, 0.09]]}, {"site": "O1", "mean": -1.39, "tensor": [[-1.13, 0.17, -0.47], [0.38, -1.41, 0.64], [-0.55, 0.42, -1.63]]}, {"site": "O2", "mean": -1.32, "tensor": [[-0.95, -0.27, -0.12], [-0.53, -2.07, 0.08], [-0.01, 0.38, -0.95]]}], "infrared_active_frequencies_cm-1": [80, 82, 84, 94, 97, 130, 135, 138, 177, 208, 238, 244, 249, 284, 310, 387, 399, 438, 460, 495, 504, 549, 563, 606, 606, 677, 681, 808, 812, 891, 897, 1018, 1018, 1092, 1092, 1096, 1098, 1274, 1281, 1322, 1328, 1383, 1389, 1426, 1431, 1447, 1460, 1467, 1486, 1489, 1496, 1575, 1594, 3004, 3005, 3021, 3023, 3067, 3067, 3089, 3091, 3110, 3111], "permittivity_that_each_adds": [0.01, 0.04, 0.06, 0.03, 0.01, 0.08, 0.01, 0.01, 0.01, 0.01, 0.0, 0.0, 0.0, 0.01, 0.02, 0.0, 0.19, 0.05, 0.01, 0.09, 0.05, 0.0, 0.03, 0.03, 0.01, 0.01, 0.01, 0.01, 0.0, 0.0, 0.0, 0.0, 0.0, 0.0, 0.0, 0.0, 0.0, 0.0, 0.0, 0.01, 0.0, 0.0, 0.0, 0.01, 0.01, 0.02, 0.0, 0.0, 0.0, 0.0, 0.0, 0.02, 0.04, 0.0, 0.0, 0.0, 0.0, 0.0, 0.0, 0.0, 0.0, 0.0, 0.0], "other_optical_frequencies_cm-1": [46, 79, 93, 94, 99, 107, 121, 122, 129, 156, 164, 191, 197, 216, 245, 246, 308, 315, 364, 381, 462, 467, 470, 531, 551, 564, 611, 623, 679, 683, 815, 816, 891, 900, 1017, 1022, 1093, 1095, 1098, 1099, 1279, 1286, 1319, 1320, 1382, 1396, 1427, 1427, 1447, 1456, 1475, 1477, 1486, 1494, 1561, 1596, 3004, 3006, 3020, 3022, 3066, 3066, 3090, 3091, 3112, 3112], "highest_polar_longitudinal_frequency_cm-1": 3112}, "structure": {"cell": {"a": 9.455, "b": 4.931, "c": 8.365, "beta": 93.25}, "sites": [["Li", "4e", 0.0061, 0.1001, 0.3553], ["H", "4e", 0.2147, 0.1639, 0.133], ["H", "4e", 0.3188, 0.7027, 0.2007], ["H", "4e", 0.3194, 0.1903, 0.9696], ["H", "4e", 0.4268, 0.7276, 0.0368], ["H", "4e", 0.4525, 0.5453, 0.6997], ["C", "4e", 0.1512, 0.5932, 0.4413], ["C", "4e", 0.2675, 0.0424, 0.0439], ["C", "4e", 0.3725, 0.6541, 0.6254], ["O", "4e", 0.0868, 0.0472, 0.833], ["O", "4e", 0.1214, 0.6624, 0.9678]], "relaxed_in": "r²SCAN+rVV10", "starting_structure": "a measured one from the Crystallography Open Database"}, "ground_state": {"method": "r²SCAN+rVV10", "program": "dft", "energy_above_hull_meV_per_atom": 58, "magnetic_order": "none"}, "notes_on_the_results": {"notes": ["Light that passes straight through the layers has indices of 1.489 and 1.531, which differ by 0.042.", "For a field straight across the layers the static permittivity is 2.86. Of the 0.93 that the ions add to the mean permittivity, 0.19 comes from the vibration at 399 cm⁻¹ (kinetic energy 75% Li and 13% O), 0.09 from that at 495 cm⁻¹ (70% Li, 15% O and 12% C) and 0.08 from that at 130 cm⁻¹ (34% O, 34% H and 31% C). The polar vibrations' mean frequency, weighted by what each adds and taken over inverse squares, is 197 cm⁻¹. That leaves out those under 84 cm⁻¹, which together add only 0.05.", "The lowest optical vibration's kinetic energy is 44% C, 37% O and 12% H, and the highest one's 91% H.", "The lowest vibration at Γ, at 46 cm⁻¹, is too near zero to tell whether the crystal would distort.", "The structure's symmetry forbids piezoelectricity.", "The remaining notes are on the crystal's structure and ground state.", "Its volume ends 5% smaller than in the measured structure from which it began. The calculation leaves out thermal and zero-point expansion."], "on_the_method": {"known_error": "In our tests against measurements, in r²SCAN, electronic permittivities of main-group and closed-shell compounds were typically 4% too high (65 crystals), and static ones under 20 were 4% off (85, mostly measured at room temperature), but no tested crystal was molecular or hydrogen-bonded."}}, "run_times": {"this_property": ["r²SCAN+rVV10 finite-difference Γ-point phonons with their ground state (44 atoms, 24 k-points): 7.5 min on 16 vCPUs (Intel Xeon).", "r²SCAN DFPT permittivity and Born charges with their ground state (44 atoms, 24 k-points, further k-points of its own for the field's response): 10 s on 16 vCPUs (AMD EPYC).", "Together these used 2.0 vCPU-hours."]}}